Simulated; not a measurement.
{"formula": "MnRhPtCu", "space_group": "Pmmm", "property": "Bader charges", "method": {"name": "r²SCAN, with Bader's analysis of the density", "program": "our DFT code", "known_error": "In our tests on over 100 crystals, our DFT code's and VASP's mean charges of an element differed by 0.01 e in the median, and by about 0.3 e at most, in perchlorates, where our DFT code's match a calculation with all the electrons."}, "notes": ["A Bader charge is not an oxidation state: in a salt it's usually smaller, and in an alloy it also counts how the atoms share the space.", "Our own script averages the atoms' charges, and gives any maximum of the density on a bond between two like atoms of a non-metal or metalloid to those atoms.", "Electrons between the atoms, as in an electride, count as an atom's unless the density has a maximum there.", "The values leave out spin–orbit coupling.", "The remaining notes are on the crystal's structure and ground state.", "r²SCAN can give a metal moments that are too large, or that the real one lacks, and can choose the wrong order."], "structure": {"cell": {"a": 3.596, "b": 3.851, "c": 3.945}, "sites": [["Mn", "1a", 0, 0, 0], ["Rh", "1f", 0.5, 0.5, 0], ["Pt", "1d", 0.5, 0, 0.5], ["Cu", "1g", 0, 0.5, 0.5]], "relaxed_in": "r²SCAN", "starting_structure": "a calculated one from the Alexandria database"}, "values": {"mean_charges_e": {"Mn": 0.97, "Rh": -0.37, "Pt": -0.8, "Cu": 0.2}, "mean_basin_volumes_Å3": {"Mn": 9.9, "Rh": 15.8, "Pt": 18.1, "Cu": 10.8}}, "ground_state": {"method": "r²SCAN", "program": "our DFT code", "energy_above_hull_meV_per_atom": 55, "magnetic_order": "antiferromagnetic"}, "run_times": {"this_property": ["Our DFT code, r²SCAN single point with Bader charges (8 atoms, 784 k-points, spin-polarised): 23 s on 16 vCPUs (AMD EPYC)."]}}